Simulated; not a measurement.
{"formula": "Na4Sn3F10", "space_group": "C2/c", "property": "band gap under pressure", "method": {"name": "r²SCAN, from cells of slightly less and more volume with the shape and atoms relaxed, at 0 K", "program": "dft", "known_error": "In our tests of r²SCAN on nine mostly stiff crystals without moments, the gap's dE/d ln V was on average 1.0 eV from the measured one and its dE/dP 7 meV per GPa, though a soft crystal's error per GPa can be many times that."}, "notes": ["The slopes leave out spin–orbit coupling, which can change them.", "The remaining notes are on the crystal's structure and ground state.", "The gap of a halide in r²SCAN is typically 25 to 35% too narrow, by our tests."], "caution": "Some of these results are doubtful; see the notes after them.", "structure": {"cell": {"a": 12.001, "b": 18.049, "c": 5.403, "beta": 91.77}, "sites": [["Na", "4e", 0, 0.0471, 0.25], ["Na", "4e", 0, 0.8442, 0.25], ["Na", "8f", 0.1713, 0.2291, 0.2498], ["Sn", "4e", 0, 0.657, 0.25], ["Sn", "8f", 0.2488, 0.0809, 0.8347], ["F", "8f", 0.036, 0.2587, 0.515], ["F", "8f", 0.1045, 0.0491, 0.614], ["F", "8f", 0.122, 0.122, 0.0499], ["F", "8f", 0.1693, 0.3195, 0.9349], ["F", "8f", 0.2328, 0.1703, 0.6075]], "relaxed_in": "r²SCAN", "starting_structure": "a measured one from the Crystallography Open Database"}, "values": {"gap_slope_with_pressure_meV_per_GPa": -115, "gap_slope_with_log_volume_eV": 2.55, "least_direct_gap_slope_with_log_volume_eV": 1.45, "hydrostatic_bulk_modulus_GPa": 22.1}, "ground_state": {"method": "r²SCAN", "program": "dft", "energy_above_hull_meV_per_atom": 0, "band_gap_eV": 3.62, "band_gap_with_spin_orbit_eV": 3.61, "magnetic_order": "none"}, "notes_on_the_results": {"notes": ["With 2% less and more volume (steps of 0.02 in ln V), and the shape and atoms relaxed, the pressure changes by +0.46 and −0.42 GPa, which is a bulk modulus of 22.1 GPa. Each 1% of volume changes a by 0.27%, b by 0.50% and c by 0.23%, and the angles too.", "The r²SCAN gap changes by −52 meV when squeezed and by +50 meV when stretched, so dE/d ln V is 2.55 eV and dE/dP is −115.1 meV per GPa.", "The least direct gap changes by −29 meV when squeezed and by +29 meV when stretched, so its dE/d ln V is 1.45 eV and its dE/dP is −65.7 meV per GPa.", "Its elastic constants didn't settle whether the structure is mechanically stable, and these results are for it with its symmetry kept.", "The remaining notes are on the crystal's structure and ground state.", "Its volume ends 5% smaller than in the measured structure from which it began, which is beyond the usual error."]}, "run_times": {"this_property": ["r²SCAN relaxation in a fixed cell, 7 runs (34 atoms, 72 k-points): from 15 s (2 steps) to 1.7 min (6 steps) on 16 vCPUs, summing to 7.7 min.", "r²SCAN single point with band energies, 3 runs (34 atoms, 20 k-points): from 19 s (bands at 32 k-points) to 38 s (bands at 57 k-points) on 16 vCPUs, summing to 79 s.", "Together these used 2.4 vCPU-hours."]}}